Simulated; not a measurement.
{"formula": "Tl2SnCl4F2", "space_group": "C2/m", "property": "band gap", "method": {"name": "HSE06, without phonons or spin–orbit coupling, but for the values that name the coupling", "program": "dft", "known_error": "In our tests on 150 semiconductors to which it gave 1 to 4 eV, HSE06 missed the measured gap by 0.3 eV on average, and was up to about 1 eV too narrow in ionic ones."}, "notes": ["The change that spin–orbit coupling makes to the gap is from HSE06 made self-consistent with it.", "If this is a halide perovskite, its gap with the coupling is far too narrow: in our tests by 0.5 eV with germanium, and in static cubic cells by 1.1 to 2.1 with tin and 1.5 with lead.", "Coordinates of k are in the reciprocal axes of the conventional cell."], "structure": {"cell": {"a": 8.996, "b": 9.866, "c": 6.672, "beta": 132.53}, "sites": [["Tl", "4g", 0, 0.2125, 0], ["Sn", "2c", 0, 0, 0.5], ["Cl", "4h", 0, 0.2475, 0.5], ["Cl", "4i", 0.2914, 0, 0.9874], ["F", "4i", 0.1708, 0, 0.412]], "relaxed_in": "r²SCAN+rVV10", "starting_structure": "a calculated one, made by putting other elements into a structure from the Materials Project or the Crystallography Open Database and relaxing it with the learned potential PET-OMat"}, "values": {"band_gap_eV": 3.98, "gap_type": "indirect", "valence_top_at": "zone-boundary point k = (1, 0, −0.5)", "conduction_bottom_at": "Γ", "least_direct_gap_eV": 4.53, "least_direct_gap_at": "zone-boundary point k = (1, 0, −0.5)", "band_gap_with_spin_orbit_eV": 3.98, "least_direct_gap_with_spin_orbit_eV": 4.48}, "ground_state": {"method": "r²SCAN+rVV10", "program": "dft", "energy_above_hull_meV_per_atom": 19, "band_gap_eV": 3.31, "band_gap_with_spin_orbit_eV": 3.31, "magnetic_order": "none"}, "run_times": {"this_property": ["HSE06 single point with band energies (9 atoms, 3×3×3 k-mesh, bands at 5 k-points): 17 s on 16 vCPUs (Intel Xeon).", "HSE06 single point (9 atoms, 16 k-points): 10 s on 16 vCPUs (Intel Xeon).", "HSE06+SOC single point (9 atoms, 16 k-points): 46 s on 16 vCPUs (Intel Xeon).", "Together these used 19 vCPU-minutes."]}}